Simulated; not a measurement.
{"subject": "Diffusion of one Co adatom on Ag(111)", "series": ["Adatoms on Ag(111), in which the adatom changes", "Co adatoms on metals' close-packed faces, in which the substrate's metal changes"], "substrate": "The cell has Ag₆₄ and one adatom, in 11.53 × 11.53 Å at 60°, and is 22.6 Å high. It was cut from the fcc crystal (a = 4.077 Å in r²SCAN+rVV10), with close-packed rows along x, and its lowest 32 atoms are held. The clean slab was relaxed in each semilocal method, also from one random shake, which found nothing lower by over 0.02 eV. No other reconstruction was tried, whatever the real face does.", "method": {"r²SCAN+rVV10": "Plane-wave PAW in the DFT code, with a cutoff of 510 eV (the middle of a smooth one), 3 × 3 k-points centred on Γ, Gaussian smearing of 0.15 eV extrapolated to zero, and a dipole correction. Spin is collinear, with a free moment. Each site and saddle is converged to 0.03 eV/Å on DFT's own forces, and each saddle's DFT curvature along its path is negative or nearly zero, unless a doubt says otherwise. Forces had an SCF tolerance of 1e-6 eV an atom, which is looser than the default. Each energy had the default, and the program's search for lower electronic states.", "PBEsol": "Converged in the same way at its own lattice constant (-0.6%), with a cutoff of 420 eV. Its points began at r²SCAN+rVV10's, and it had no search of its own for other sites or paths.", "RPBE": "Converged in the same way at its own lattice constant (+3.3%), with a cutoff of 420 eV. Its points began at r²SCAN+rVV10's, and it had no search of its own for other sites or paths.", "search": "The learned potential PET-OMat-S v1.0.0, corrected to this case's 14 r²SCAN+rVV10 points, proposed the structures. From 6 unlike places it found 2 sites and traced 1 path between sites, and 4 exchanges with one surface atom, of which DFT followed the lowest if it came within about 0.6 eV of the hops. Every energy here is DFT's, but which sites a saddle joins, and the stability of each point in other directions, rest on that corrected potential. An exchange that DFT didn't follow can still end far below the adatom's lowest site.", "left_out": "The energies have no zero-point or thermal part, and no spin–orbit coupling. The cell is neutral, and the surface has no defects but those named."}, "known_errors": ["Against 87 measured barriers on flat faces, mostly of metals, r²SCAN+rVV10's median error is 26% (0.08 eV), more often too high than too low, which misses our mark of 20%. Between cases that share an adatom or a substrate and differ by over 0.1 eV, it has the right order in 169 of 186 pairs, with a mean error of 47% of the mean difference. The measurements have errors too, and those of different laboratories sometimes differ severalfold. On the 67 that all three have, the median errors are 25% in r²SCAN+rVV10, 26% in PBEsol and 19% in RPBE.", "Against 26 measured adsorption energies of metal atoms, nearly all on metals, r²SCAN+rVV10's median error is 26% (0.53 eV; always guessing the measured median gives 15%), and it binds too strongly in 21. That misses our mark of 10%.", "A harder search from other starts, begun on another potential, was made for 24 random cases of this sort. It changed none of 31 barriers by over 0.03 eV, and 2 more had a value in only one of the searches. Rearranged structures are only met by chance, and it met one over 0.1 eV below the usual search's lowest in 1 of those cases. In one its lowest site was 1.6 eV (20%) higher.", "In 15 random cases on flat metals, two more layers with a finer k-mesh and more vacuum changed barriers by a mean of 0.01 eV (2% of their mean size) and at most 0.03 eV, and adsorption energies by a mean of 0.04 eV (1% or less of their mean size) and at most 0.14 eV. In 1 case the larger cell gave no barrier. In one more the two cells' lowest sites were unlike structures, 2.8 eV apart.", "In 11 random cases on flat metals, a wider cell changed barriers by a mean of 0.01 eV (3% of their mean size) and at most 0.07 eV, and adsorption energies by a mean of 0.04 eV (1% of their mean size) and at most 0.11 eV. In one more the two cells' lowest sites were unlike structures, 1.1 eV apart."], "meanings": "An adsorption energy is from the clean slab and the free atom, and is negative where the atom binds. A barrier for hopping is the highest saddle on the lowest route that was found from the adatom's lowest site to a copy of it, less that site's energy. A structure counts as rearranged, and not as a site, if an atom of the slab has left its place, or if the adatom lies over 2 Å below where it would touch the slab from above (by covalent radii).", "energies_eV": {"barrier for hopping, in the easiest direction": {"r²SCAN+rVV10": 0.056, "PBEsol": 0.071, "RPBE": 0.047}, "adsorption energy": {"r²SCAN+rVV10": -2.605, "PBEsol": -2.785, "RPBE": -1.874}}, "agreement_between_methods": ["The barrier for hopping spans 0.024 eV among these 3 methods, or 41% of their mean size.", "The adsorption energy spans 0.911 eV among these 3 methods, or 38% of their mean size.", "They agree on the sign of each energy that more than one of them gives."], "rates_per_second": {"about": "At 25, 100, 250 and 400 °C, for crossing one copy of that saddle from the site that its barrier counts from, by transition-state theory with no tunnelling or recrossing. Every method takes r²SCAN+rVV10's prefactors, which treat the adatom alone, on a held slab, as a quantum harmonic oscillator. The prefactors haven't been checked against measurements, and an error of 0.1 eV in a barrier changes a rate 49-fold at 25 °C and 5.6-fold at 400 °C.", "hopping, in the easiest direction": {"prefactor": "2.1e12, 2.1e12, 2.1e12, 2.1e12 (from vibrations of 2.8, 2.8 and 5.2 THz at the site, and 3.8 and 5.2 THz across the saddle)", "note": "The barrier is under 3 kT from 25 °C in r²SCAN+rVV10, PBEsol and RPBE. The motion is then no longer by separate hops, and the rate is only a scale.", "r²SCAN+rVV10": "2.3e11, 3.6e11, 6.0e11, 7.9e11", "PBEsol": "1.3e11, 2.3e11, 4.3e11, 6.1e11", "RPBE": "3.3e11, 4.8e11, 7.3e11, 9.2e11", "fastest_over_slowest": "2.5, 2.1, 1.7, 1.5"}}, "routes_in_r²SCAN+rVV10": {"barrier for hopping, in the easiest direction": "Routes of this height span the whole plane. On the corrected potential one of them has 2 moves, of 1.7 and 1.7 Å, and advances by (-1.4, -2.5) Å."}, "sites_and_saddles_in_r²SCAN+rVV10": {"lowest site": {"place": "an fcc hollow (above no atom of the second layer)", "nearest_neighbours_A": "3 Ag at 2.56", "height_over_the_clean_slab's_outermost_atom_A": 1.89, "most_displaced_atom_of_the_slab": "Ag, by 0.05 Å", "adatom's_Bader_charge_e": 0.21, "adatom's_Hirshfeld_moment_muB": 2.14, "cell's_moment_muB": 2.06, "change_in_the_work_function_eV": -0.33, "atoms_around_the_adatom_A": "Co 0.00 0.00 0.00; Ag -1.48 -0.86 -1.90; Ag 1.49 -0.86 -1.90; Ag 0.00 1.72 -1.90; Ag -2.87 1.66 -1.87; Ag 0.00 -3.32 -1.87; Ag 2.87 1.66 -1.87"}, "saddle of the hop": {"energy_over_the_lowest_site_eV": 0.056, "place": "a bridge", "nearest_neighbours_A": "2 Ag at 2.50, 1 Ag at 2.94, 1 Ag at 2.99", "height_over_the_clean_slab's_outermost_atom_A": 1.85, "most_displaced_atom_of_the_slab": "Ag, by 0.16 Å", "adatom's_Bader_charge_e": 0.21, "adatom's_Hirshfeld_moment_muB": 2.16, "cell's_moment_muB": 2.06, "change_in_the_work_function_eV": -0.32, "adatom's_rough_share_of_the_motion_along_the_path": 0.96, "atoms_around_the_adatom_A": "Co 0.00 0.00 0.00; Ag -0.76 -1.37 -1.95; Ag 0.81 1.34 -1.95; Ag -2.05 1.18 -1.75; Ag 2.10 -1.21 -1.75; Ag -3.60 -1.28 -1.86; Ag -0.70 3.76 -1.86; Ag 3.66 1.24 -1.86; Ag 0.75 -3.79 -1.86; Ag -0.69 0.40 -4.22"}, "other site 1": {"energy_over_the_lowest_site_eV": 0.004, "place": "an hcp hollow (above an atom of the second layer)", "nearest_neighbours_A": "3 Ag at 2.56", "height_over_the_clean_slab's_outermost_atom_A": 1.88, "most_displaced_atom_of_the_slab": "Ag, by 0.06 Å", "adatom's_Bader_charge_e": 0.21, "adatom's_Hirshfeld_moment_muB": 2.14, "cell's_moment_muB": 2.06, "change_in_the_work_function_eV": -0.33, "atoms_around_the_adatom_A": "Co 0.00 0.00 0.00; Ag 1.49 0.86 -1.90; Ag -1.48 0.86 -1.90; Ag 0.00 -1.72 -1.90; Ag -2.88 -1.66 -1.87; Ag 2.88 -1.66 -1.87; Ag 0.00 3.32 -1.87"}}, "clean_surface": {"work_function_eV": {"r²SCAN+rVV10": 4.53, "PBEsol": 4.61, "RPBE": 4.25}, "top_layer's_d_band_centre_from_the_Fermi_level_eV": {"r²SCAN+rVV10": {"Ag": -4.45}}}, "free_atom": {"moment_muB": {"r²SCAN+rVV10": 3.0, "PBEsol": 3.0, "RPBE": 3.0}}, "run_times": ["r²SCAN+rVV10 relaxation of a bulk metal in the DFT code (1 atoms): 8 s on 8 vCPUs (AMD EPYC).", "r²SCAN+rVV10 relaxation of a clean slab (64 atoms): 305 s on 16 vCPUs (AMD EPYC).", "search for sites and paths on the learned potential PET-OMat-S v1.0.0 (65 atoms): 112 s on 8 vCPUs (AMD EPYC).", "r²SCAN+rVV10 single points that steer the search in the DFT code, 6 runs (65 atoms): 231 to 701 s each on 16 vCPUs (AMD EPYC).", "search for sites and paths on the learned potential PET-OMat-S v1.0.0, corrected to the DFT points so far, 6 runs (65 atoms): 25 to 226 s each on 8 vCPUs (AMD EPYC).", "r²SCAN+rVV10 points that settle a minimum, and its search for lower states, in the DFT code, 2 runs (65 atoms): 465 to 496 s each on 16 vCPUs (AMD EPYC).", "r²SCAN+rVV10 points that settle a saddle, and its search for lower states, in the DFT code (65 atoms): 1,343 s on 16 vCPUs (AMD EPYC).", "r²SCAN+rVV10 single point of a clean slab, with the search for lower states, in the DFT code (64 atoms): 326 s on 16 vCPUs (AMD EPYC).", "r²SCAN+rVV10 states of a free atom in the DFT code (1 atoms): 152 s on 8 vCPUs (AMD EPYC).", "r²SCAN+rVV10 single points for the adatom's vibrations in the DFT code, 2 runs (65 atoms): 1,139 to 1,162 s each on 16 vCPUs (AMD EPYC).", "PBEsol relaxation of a bulk metal in the DFT code (1 atoms): 8 s on 8 vCPUs (AMD EPYC).", "PBEsol relaxation of a clean slab, 2 runs (64 atoms): 17 to 150 s each on 16 vCPUs (AMD EPYC).", "PBEsol single point of a clean slab, with the search for lower states, in the DFT code (64 atoms): 175 s on 16 vCPUs (AMD EPYC).", "PBEsol states of a free atom in the DFT code (1 atoms): 26 s on 8 vCPUs (AMD EPYC).", "PBEsol points that settle a minimum, and its search for lower states, in the DFT code, 2 runs (65 atoms): 191 to 206 s each on 16 vCPUs (AMD EPYC).", "PBEsol points that settle a saddle, and its search for lower states, in the DFT code (65 atoms): 539 s on 16 vCPUs (AMD EPYC).", "RPBE relaxation of a bulk metal in the DFT code (1 atoms): 8 s on 8 vCPUs (AMD EPYC).", "RPBE relaxation of a clean slab, 2 runs (64 atoms): 17 to 169 s each on 16 vCPUs (AMD EPYC).", "RPBE single point of a clean slab, with the search for lower states, in the DFT code (64 atoms): 179 s on 16 vCPUs (AMD EPYC).", "RPBE states of a free atom in the DFT code (1 atoms): 30 s on 8 vCPUs (AMD EPYC).", "RPBE points that settle a minimum, and its search for lower states, in the DFT code, 2 runs (65 atoms): 280 to 331 s each on 16 vCPUs (AMD EPYC).", "RPBE points that settle a saddle, and its search for lower states, in the DFT code (65 atoms): 558 s on 16 vCPUs (AMD EPYC)."]}